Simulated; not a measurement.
{"formula": "LiAg2IBr2", "space_group": "Cmc2_1", "property": "Bader charges", "method": {"name": "r²SCAN+rVV10, with Bader's analysis of the density", "program": "our DFT code", "known_error": "In our tests on over 100 crystals, our DFT code's and VASP's mean charges of an element differed by 0.01 e in the median, and by about 0.3 e at most, in perchlorates, where our DFT code's match a calculation with all the electrons."}, "notes": ["A Bader charge is not an oxidation state: in a salt it's usually smaller, and in an alloy it also counts how the atoms share the space.", "Our own script averages the atoms' charges, and gives any maximum of the density on a bond between two like atoms of a non-metal or metalloid to those atoms.", "The values leave out spin–orbit coupling.", "The remaining notes are on the crystal's structure and ground state.", "r²SCAN+rVV10 puts Cu's and Ag's filled d levels too high, so such a compound's gap is typically 1 to 2 eV too narrow, and can close.", "With spin–orbit coupling a gap in r²SCAN+rVV10 is usually too narrow, so it needn't be nearer the real one than the gap without."], "values": {"mean_charges_e": {"Li": 0.89, "Ag": 0.45, "I": -0.57, "Br": -0.61}, "mean_basin_volumes_Å3": {"Li": 3.9, "Ag": 25.0, "I": 49.0, "Br": 37.3}}, "structure": {"cell": {"a": 12.972, "b": 7.599, "c": 7.22}, "sites": [["Li", "4a", 0, 0.195, 0], ["Ag", "8b", 0.1643, 0.3263, 0.4618], ["I", "4a", 0, 0.1473, 0.6239], ["Br", "8b", 0.1641, 0.3383, 0.0907]], "relaxed_in": "r²SCAN+rVV10", "starting_structure": "a calculated one from the Alexandria database"}, "ground_state": {"method": "r²SCAN+rVV10", "program": "our DFT code", "energy_above_hull_meV_per_atom": 77, "magnetic_order": "none"}, "run_times": {"this_property": ["Our DFT code, r²SCAN+rVV10 single point with Bader charges (12 atoms, 5×5×5 k-mesh): 51 s on 4 vCPUs (Intel Xeon)."]}}